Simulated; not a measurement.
{"formula": "Ca4RhAu", "space_group": "C2/c", "property": "Bader charges", "method": {"name": "r²SCAN, with Bader's analysis of the density", "program": "our DFT code", "known_error": "In our tests on over 100 crystals, our DFT code's and VASP's mean charges of an element differed by 0.01 e in the median, and by about 0.3 e at most, in perchlorates, where our DFT code's match a calculation with all the electrons."}, "notes": ["A Bader charge is not an oxidation state: in a salt it's usually smaller, and in an alloy it also counts how the atoms share the space.", "Our own script averages the atoms' charges, and gives any maximum of the density on a bond between two like atoms of a non-metal or metalloid to those atoms.", "Electrons between the atoms, as in an electride, count as an atom's unless the density has a maximum there.", "The values leave out spin–orbit coupling."], "values": {"mean_charges_e": {"Ca": 1.2, "Rh": -2.31, "Au": -2.47}, "mean_basin_volumes_Å3": {"Ca": 18.4, "Rh": 41.2, "Au": 54.8}}, "structure": {"cell": {"a": 9.286, "b": 13.548, "c": 6.463, "beta": 123.33}, "sites": [["Ca", "8f", 0.121, 0.1735, 0.0916], ["Ca", "8f", 0.2064, 0.4406, 0.2751], ["Rh", "4e", 0, 0.0016, 0.25], ["Au", "4e", 0, 0.6367, 0.25]], "relaxed_in": "r²SCAN", "starting_structure": "a calculated one from the Alexandria database"}, "ground_state": {"method": "r²SCAN", "program": "our DFT code", "energy_above_hull_meV_per_atom": 0, "magnetic_order": "none"}, "run_times": {"this_property": ["Our DFT code, r²SCAN single point with Bader charges (12 atoms, 288 k-points): 19 s on 16 vCPUs (AMD EPYC)."]}}